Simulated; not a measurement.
{"formula": "BiGaSe3", "space_group": "Ama2", "property": "Seebeck coefficient against doping and temperature", "of": {"carriers": "electrons"}, "method": {"name": "Boltzmann equation at a constant relaxation time, on r²SCAN's bands with spin–orbit coupling and without rVV10", "program": "The DFT code and BoltzTraP2 26.3.1", "known_error": "In our only tests with gaps over 1 eV in r²SCAN, on three oxides and TiCoSb, whose gaps reach 2.2 eV, it fell short of all 14 measured coefficients, typically by a third. Our checks add no k-points between the lines that a note describes, so a value can occasionally be off by several times what they show, above all where many bands cross near an edge, as in a supercell."}, "notes": ["Each mass is that of one parabolic band with as many electrons and the same conductivity or Seebeck coefficient.", "The values without an axis are for grains of all orientations side by side.", "While one sign of carrier conducts, the coefficient depends on how the relaxation time changes with energy, and not on its length. The second set of values has scattering in proportion to the density of states, which in doped crystals missed measurements by more, nearly always falling short, and sometimes had the wrong sign.", "Doping only moves the Fermi level in the static crystal's bands, which is crude at 10²¹ per cm³. Phonon drag and polarons are left out, and whether the crystal can be so doped or so heated isn't calculated.", "The remaining notes are on the crystal's structure and ground state.", "Without spin–orbit coupling, the gap in r²SCAN+rVV10 of a compound of Pb, Bi or Po can be far wider than the real one, as it is in PbTe and Bi₂Te₃.", "With spin–orbit coupling a gap in r²SCAN+rVV10 is usually too narrow, so it needn't be nearer the real one than the gap without."], "structure": {"cell": {"a": 4.016, "b": 22.262, "c": 6.473}, "sites": [["Bi", "4b", 0.25, 0.162, 0], ["Ga", "4b", 0.25, 0.3841, 0.0516], ["Se", "4b", 0.25, 0.0681, 0.7096], ["Se", "4b", 0.25, 0.2865, 0.2119], ["Se", "4b", 0.25, 0.4114, 0.6987]], "relaxed_in": "r²SCAN+rVV10", "starting_structure": "a calculated one from the Alexandria database"}, "values": {"net_doping_per_cm3": [1e+18, 1e+19, 1e+20, 1e+21], "seebeck_coefficient_microvolt_per_K": {"300 K": [-388, -204, -100, -37], "600 K": [-539, -346, -188, -76], "900 K": [-626, -437, -254, -108]}, "seebeck_coefficient_with_scattering_by_density_of_states_microvolt_per_K": {"300 K": [-318, -131, -3, 19], "600 K": [-424, -230, -61, 14], "900 K": [-505, -310, -125, -6]}, "seebeck_coefficient_by_axis_microvolt_per_K": {"a": {"300 K": [-391, -207, -106, -46], "600 K": [-550, -358, -201, -91], "900 K": [-640, -454, -272, -126]}, "b": {"300 K": [-393, -209, -95, -16], "600 K": [-529, -335, -170, -44], "900 K": [-606, -412, -226, -71]}, "c": {"300 K": [-361, -177, -102, -58], "600 K": [-544, -355, -222, -103], "900 K": [-659, -471, -293, -136]}}, "conductivity_over_relaxation_time_1e18_per_ohm_m_s": {"300 K": [0.065, 0.62, 4.6, 23], "600 K": [0.044, 0.43, 3.6, 20], "900 K": [0.03, 0.29, 2.7, 17]}, "conductivity_over_relaxation_time_by_axis_1e18_per_ohm_m_s": {"a": {"300 K": [0.072, 0.69, 5.3, 31], "600 K": [0.052, 0.51, 4.4, 27], "900 K": [0.038, 0.37, 3.4, 24]}, "b": {"300 K": [0.097, 0.94, 7.2, 26], "600 K": [0.066, 0.65, 5.3, 22], "900 K": [0.041, 0.4, 3.6, 18]}, "c": {"300 K": [0.025, 0.22, 1.1, 12], "600 K": [0.015, 0.14, 1.2, 9.6], "900 K": [0.011, 0.11, 1.0, 8.4]}}, "undoped_seebeck_coefficient_microvolt_per_K": {"600 K": -448, "900 K": -238}, "undoped_seebeck_coefficient_with_scattering_by_density_of_states_microvolt_per_K": {"600 K": -948, "900 K": -604}, "undoped_seebeck_coefficient_by_axis_microvolt_per_K": {"a": {"600 K": -146, "900 K": -30}, "b": {"600 K": -826, "900 K": -538}, "c": {"600 K": -348, "900 K": -220}}, "undoped_conductivity_over_relaxation_time_1e18_per_ohm_m_s": {"600 K": 3.9e-05, "900 K": 0.0038}, "undoped_conductivity_over_relaxation_time_by_axis_1e18_per_ohm_m_s": {"a": {"600 K": 5.5e-05, "900 K": 0.0058}, "b": {"600 K": 4.8e-05, "900 K": 0.0041}, "c": {"600 K": 1.4e-05, "900 K": 0.0015}}, "undoped_carriers_of_each_sign_per_cm3": {"600 K": 620000000000000.0, "900 K": 8.4e+16}, "fermi_level_above_the_conduction_band_bottom_eV": {"300 K": [-0.05, 0.02, 0.13, 0.29], "600 K": [-0.18, -0.06, 0.08, 0.27], "900 K": [-0.36, -0.18, 0.01, 0.24]}, "conductivity_mass_in_electron_masses": {"300 K": [0.44, 0.46, 0.62, 1.2], "600 K": [0.63, 0.65, 0.78, 1.4], "900 K": [0.94, 0.96, 1.1, 1.7]}, "seebeck_mass_in_electron_masses": {"300 K": [0.44, 0.46, 0.78, 1.2], "600 K": [0.71, 0.74, 0.93, 1.3], "900 K": [0.99, 1.0, 1.1, 1.3]}, "highest_power_factor_over_relaxation_time_1e10_W_per_m_K2_s": {"300 K": 6.2, "600 K": 15, "900 K": 23}, "doping_at_that_power_factor_per_cm3": {"300 K": 3e+20, "600 K": 3e+20, "900 K": 4e+20}, "seebeck_coefficient_at_that_power_factor_microvolt_per_K": {"300 K": -74, "600 K": -128, "900 K": -158}, "with_a_coefficient_of_at_least_100_microvolt_per_K": {"highest_power_factor_over_relaxation_time_1e10_W_per_m_K2_s": {"300 K": 4.6}, "doping_at_that_power_factor_per_cm3": {"300 K": 1e+20}, "seebeck_coefficient_at_that_power_factor_microvolt_per_K": {"300 K": -100}}, "gap_of_these_bands_eV": 1.22}, "ground_state": {"method": "r²SCAN+rVV10", "program": "dft", "energy_above_hull_meV_per_atom": 35, "magnetic_order": "none"}, "notes_on_the_results": {"notes": ["The bands have a gap of 1.22 eV, against a gap of 1.57 eV without spin–orbit coupling.", "Within 0.3 eV of their bottom, the conduction bands have minima at the zone-boundary point k = (0, 1, 0) (one valley) and at a point near k = (0.26, 0, 0.33) (4 valleys, in one spin–orbit branch, 0.19 eV higher). Here k is in the reciprocal axes of the conventional cell. Valleys with a barrier of under 15 meV between them count as one. Where the coupling parts the spins, a valley that is named for a point may lie beside it. Where two bands cross, the interpolation can make the crossing look like a valley.", "The sums count the calculated bands' states within 1.2 eV of the band edges, with BoltzTraP2's limit on the Fermi function's argument (fd._FD_XMAX) set to 60. For the second set, our script finds the mean squared velocity at each energy in bins of 0.005 meV, on up to eight randomly shifted k-meshes.", "BoltzTraP2 interpolated the bands from 1,022 k-points that symmetry leaves distinct, and misses further points near the edges by about 1 meV. The crystal's lattice planes lie up to 11.1 Å apart, so each k-point near a band edge was put on a line of 16 across the zone, at right angles to those planes. As a check, the sums were repeated with lines of half as many, and with a Fourier series that is smoother from one line to the next, each time with other random shifts. That changes the given tables of Seebeck coefficients and conductivities by 2% or less, with a coefficient's size taken as at least 86 μV/K and at most 500.", "The undoped values hang on the gap, and the coefficient above all on the assumption that electrons and holes have the same relaxation time. At 600 and 900 K they hold only for a perfect crystal, since a real one's defects can outnumber so few carriers. At 300 K so few carriers cross the gap that they aren't given.", "The highest power factor is sought among the dopings of 10¹⁷ to 10²¹ per cm³ that give the coefficient the carriers' own sign, and leave the Fermi level within 0.5 eV of the gap. At 300 K its coefficient is under 100 μV/K in size, so the carriers' own conduction of heat would leave a poor thermoelectric."]}, "run_times": {"this_property": ["r²SCAN single point, 2 runs (10 atoms): 14 s (36 k-points) and 51 s (144 k-points) on 4 vCPUs (Intel Xeon).", "r²SCAN single point with band energies, 2 runs (10 atoms, 36 k-points): 14 s (bands at 11 k-points) and 25 s (bands at 62 k-points) on 4 vCPUs.", "r²SCAN+SOC single point with band energies, 3 runs (10 atoms, 36 k-points): from 34 s (bands at 39 k-points) to 66 s (bands at 151 k-points) on 16 vCPUs (Intel Xeon), summing to 2.5 min.", "r²SCAN+SOC single point with band energies (10 atoms, 36 k-points, bands at 10 k-points): 45 s on 4 vCPUs (Intel Xeon 6975P-C).", "r²SCAN+SOC single point with band energies, 4 runs (10 atoms, 36 k-points): from 2.2 min (bands at 199 k-points) to 5.0 min (bands at 200 k-points) on 16 vCPUs (Intel Xeon), summing to 15 min.", "BoltzTraP2, band interpolation and Boltzmann transport, 3 runs (10 atoms, 24 bands): from 34 s to 59 s (both of those: 1,022 irreducible k-points) on 4 vCPUs (Intel Xeon), summing to 2.2 min.", "BoltzTraP2, band interpolation and search for valleys (10 atoms, 24 bands, 231 irreducible k-points): 10 s on 4 vCPUs (AMD EPYC).", "Together these used 4.9 vCPU-hours."]}}